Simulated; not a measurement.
{"formula": "BaAg2NpBr8", "space_group": "P-1", "property": "effective masses", "method": {"name": "r²SCAN+rVV10 without spin–orbit coupling or phonons, as the bare bands' conductivity masses, averaged over each edge's carriers at 300 K", "program": "The DFT code and BoltzTraP2 26.3.1"}, "notes": ["A carrier's mass is the harmonic mean over directions.", "The distance to the next band is the least at one k-point, among the states within 0.1 eV of the edge.", "A density-of-states mass is that of one band with both spins which would hold as many carriers.", "The moments are held in their order, which a real crystal may have lost at 300 K. Another order, even of nearly the same energy, can halve or double a heavy mass.", "In reality an actinide's 5f bands are much changed by spin–orbit coupling and by correlation, which are left out, so the figures for any edge that is made of them are only a rough guide.", "Coordinates of k are in the reciprocal axes of the conventional cell.", "The remaining notes are on the crystal's structure and ground state.", "A partly filled 5f shell has several states in r²SCAN, and a calculation can end in one that is up to 0.1 eV per atom above the lowest, with another gap and another ranking of the magnetic orders.", "The ground state's moments on neptunium are the spins alone, without the orbital moments that spin–orbit coupling brings. The real moments on neptunium, and their order, may be quite different, or they may vanish.", "r²SCAN puts the filled 5f levels of neptunium too high and the empty ones too low, so the real gap may be much wider than r²SCAN's, as it was by 1.5 to 2 eV in our tests of three dioxides.", "r²SCAN+rVV10 can choose the wrong magnetic order, or give one to a crystal that really has none."], "caution": "Some of these results are doubtful; see the notes after them.", "structure": {"cell": {"a": 6.627, "b": 6.93, "c": 9.303, "alpha": 68.51, "beta": 90.63, "gamma": 79.51}, "sites": [["Ag", "2i", 0.5245, 0.28, 0.1977], ["Ba", "1a", 0, 0, 0], ["Np", "1b", 0, 0, 0.5], ["Br", "2i", 0.0765, 0.2868, 0.2093], ["Br", "2i", 0.1359, 0.2288, 0.6553], ["Br", "2i", 0.3825, 0.7576, 0.5189], ["Br", "2i", 0.4577, 0.729, 0.0793]], "relaxed_in": "r²SCAN+rVV10", "starting_structure": "a calculated one from the Alexandria database"}, "values": {"electron_mass_mₑ": 19, "electron_masses_by_direction_mₑ": {"at 20° from [1−1−1]": 13, "at 18° from [1−11]": 16, "at 11° from [110]": 47}, "electron_density_of_states_mass_mₑ": 9.4, "effective_density_of_conduction_states_at_300_K_per_cm3": 7.3e+20, "conduction_bottom_at": "zone-boundary point k = (0, 0, 0.5)", "distance_to_the_next_conduction_band_of_its_spin_eV": 0.02, "distance_to_the_conduction_bottom_of_the_other_spin_eV": 0.64, "hole_mass_mₑ": 4.0, "hole_masses_by_direction_mₑ": {"at 6° from c": 2.3, "at 5° from the normal to the ac plane": 3.7, "at 3° from a": 21}, "hole_density_of_states_mass_mₑ": 6.1, "effective_density_of_valence_states_at_300_K_per_cm3": 3.8e+20, "valence_top_at": "zone-boundary point k = (0.5, 0, −0.5)", "distance_to_the_next_valence_band_of_its_spin_eV": 0.07, "distance_to_the_valence_top_of_the_other_spin_eV": 0.01}, "ground_state": {"method": "r²SCAN+rVV10", "program": "dft", "energy_above_hull_meV_per_atom": 53, "magnetic_order": "ferromagnetic", "kind_of_order_is_decided_in_this_method": false}, "notes_on_the_results": {"notes": ["The valence band comes within 0.02 eV of its top at the zone-boundary point k = (0, 0, 0.5) too.", "HSE06 puts the conduction bottom at zone-boundary point k = (0.5, 0, 0), so the electrons' masses may differ from these.", "HSE06 puts the valence top at zone-boundary point k = (0, 0, 0.5), so the holes' masses may differ from these.", "The gap of these bands, 0.94 eV, is well under HSE06's, 1.95, so their edges may be other states than the real ones, or have other shapes.", "The remaining notes are on the crystal's structure and ground state.", "The magnetic order is undecided, since the lowest states are too close to rank with confidence."], "on_the_method": {"known_error": "We have no test on magnets or on bands as narrow as its electrons' and holes', whose masses depend strongly on the functional, and whose real carriers often hop as small polarons."}}, "run_times": {"this_property": ["r²SCAN+rVV10 single point with band energies, 5 runs (12 atoms, 120 k-points, spin-polarised): from 91 s (bands at 204 k-points) to 4.0 min (bands at 320 k-points) on 16 vCPUs, summing to 13 min.", "BoltzTraP2, band interpolation and Boltzmann transport (12 atoms, 9 bands, 545 irreducible k-points): 6 s on 4 vCPUs (Intel Xeon).", "Together these used 3.4 vCPU-hours."]}}